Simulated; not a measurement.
{"formula": "KMnAs", "space_group": "P4/nmm", "property": "band gap", "method": {"name": "HSE06, without phonons or spin–orbit coupling", "program": "dft", "known_error": "We have no test on such magnets, and in our tests on 44 magnetic insulators of 3d metals HSE06 missed the measured gap by 0.7 eV on average."}, "notes": ["Whether the gap is direct is judged in the zone of the magnetic cell, which is twice as large as the crystal's primitive cell and folds its bands.", "The remaining notes are on the crystal's structure and ground state.", "r²SCAN+rVV10 can choose the wrong magnetic order, or give one to a crystal that really has none."], "values": {"band_gap_eV": 1.87, "gap_type": "direct", "least_direct_gap_eV": 1.87}, "structure": {"origin_choice": 2, "cell": {"a": 4.328, "c": 7.751}, "sites": [["K", "2c", 0.25, 0.25, 0.3547], ["Mn", "2a", 0.75, 0.25, 0], ["As", "2c", 0.25, 0.25, 0.8152]], "relaxed_in": "r²SCAN+rVV10", "starting_structure": "a calculated one from the Materials Project"}, "ground_state": {"method": "r²SCAN+rVV10", "program": "dft", "energy_above_hull_meV_per_atom": 0, "band_gap_eV": 1.33, "magnetic_order": "antiferromagnetic"}, "run_times": {"this_property": ["HSE06 single point with band energies (12 atoms, 36 k-points, bands at 4 k-points, spin-polarised): 38 s on 16 vCPUs (AMD EPYC)."]}}